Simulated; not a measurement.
{"formula": "CsK2Tl3I6", "space_group": "C2/m", "property": "relaxed structure and formation energy", "method": {"name": "r²SCAN+rVV10", "program": "our DFT code"}, "notes": ["A learned potential took the relaxation's first steps, and DFT finished it. No distortion of lower symmetry was looked for, except any that an order of spins or orbitals brings, so the crystal may be unstable against one.", "The values with spin–orbit coupling rest on a further run, with no atom moved. All the others leave it out. In our tests on six compounds, our DFT code and VASP differed by 0.01 eV per atom on average in the coupling's effect on the formation energy.", "The hull is built from a list of measured and predicted phases of these elements, in the same method. Most of those were relaxed by a learned potential and then loosely by DFT, which in a few left the potential's cell as it was.", "Without spin–orbit coupling, which lowers free atoms of Tl, Pb, Bi and Po, the cohesive energy is too high.", "A label such as Tl1 counts that element's sites, in the structure's order.", "The formation energy is relative to bcc Cs, bcc K, hcp Tl and solid I₂.", "Our list of phases has no other structure of this formula, so none was compared.", "Without spin–orbit coupling, the gap in r²SCAN+rVV10 of a halide of Tl or Pb is typically about 10% too narrow.", "With spin–orbit coupling a gap in r²SCAN+rVV10 is usually too narrow, so it needn't be nearer the real one than the gap without."], "structure": {"cell": {"a": 21.816, "b": 5.005, "c": 10.1, "beta": 102.7}, "sites": [["Cs", "2a", 0, 0, 0], ["K", "4i", 0.3305, 0, 0.6598], ["Tl", "2c", 0, 0, 0.5], ["Tl", "4i", 0.3361, 0, 0.1666], ["I", "4i", 0.1664, 0, 0.5882], ["I", "4i", 0.1759, 0, 0.0934], ["I", "4i", 0.4949, 0, 0.7292]], "relaxed_in": "r²SCAN+rVV10", "before_relaxation": {"source": "a calculated one from the Alexandria database", "space_group": "C2/m", "cell": {"a": 22.339, "b": 5.125, "c": 10.268, "beta": 102.9}, "sites": [["Cs", "2a", 0, 0, 0], ["K", "4i", 0.3305, 0, 0.6616], ["Tl", "2c", 0, 0, 0.5], ["Tl", "4i", 0.333, 0, 0.1685], ["I", "4i", 0.166, 0, 0.5851], ["I", "4i", 0.1744, 0, 0.0912], ["I", "4i", 0.4958, 0, 0.7283]]}}, "values": {"formation_energy_eV_per_atom": -1.195, "energy_above_hull_meV_per_atom": 31, "cohesive_energy_eV_per_atom": 2.73, "band_gap_eV": 3.29, "gap_is_direct": false, "least_direct_gap_eV": 3.32, "density_g_per_cm3": 4.89, "volume_Å3_per_atom": 44.83, "magnetic_order": "none", "formation_energy_with_spin_orbit_eV_per_atom": -1.145, "band_gap_with_spin_orbit_eV": 2.94, "least_direct_gap_with_spin_orbit_eV": 2.94, "dimensions_of_bonding": 3, "is_polar": false, "nearest_neighbours_Å": {"Tl–I": 3.41, "K–I": 3.49, "Cs–I": 3.69}, "neighbours": {"Cs": "6 I (4 at 3.69 and 2 at 3.75 Å) [CsI₆ octahedron, angles 85 to 95°]", "K": "6 I at 3.49 to 3.56 Å [KI₆ octahedron, angles 87 to 93°]", "Tl1": "6 I (4 at 3.43 and 2 at 3.54 Å) [TlI₆ octahedron, angles 86 to 94°]", "Tl2": "6 I at 3.41 to 3.60 Å [TlI₆ octahedron, angles 86 to 97°]", "I1": "3 K (1 at 3.49 and 2 at 3.55 Å) and 3 Tl (2 at 3.53 and 1 at 3.54 Å)", "I2": "3 Tl (1 at 3.41 and 2 at 3.59 Å), 2 K at 3.56 Å and 1 Cs at 3.75 Å", "I3": "3 Tl (2 at 3.43 and 1 at 3.60 Å), 1 K at 3.50 Å and 2 Cs at 3.69 Å"}, "lowest_mixture_of_other_formulas": [{"formula": "TlI", "space_group": "Cmcm", "share_of_atoms": 0.5, "formation_energy_eV_per_atom": -0.724, "structure_is_from": "the Materials Project"}, {"formula": "KI", "space_group": "Fm-3m", "share_of_atoms": 0.333, "formation_energy_eV_per_atom": -1.693, "structure_is_from": "the Materials Project"}, {"formula": "CsI", "space_group": "Pm-3m", "share_of_atoms": 0.167, "formation_energy_eV_per_atom": -1.802, "structure_is_from": "the Materials Project"}], "energy_above_that_mixture_meV_per_atom": 31}, "notes_on_the_results": {"notes": ["Through its 6 I, each Tl shares edges with 6 Tl. That count leaves out Cs and K.", "No moments survive from a start with parallel spins.", "The band gap is indirect, from a point near k = (0.89, 0.22, 0) to the zone-boundary point k = (1, 0, −0.5). The least direct gap lies at the zone-boundary point k = (1, 0, −0.5). Here k is in the reciprocal axes of the conventional cell."], "on_the_method": {"known_error": "On compounds with a large volume per atom in our tests, it missed measured formation enthalpies by 0.06 eV per atom and volumes by 1.7% on average. Its competing phases and elements may have used any of our builds. Put on one zero, their energies agreed within 0.13 meV per atom in nine of ten, but about one magnetic run in fifty ended in another state."}}, "run_times": {"relaxation_and_ground_state": ["The learned potential PET-MAD, first guess at the structure, which DFT may not use (12 atoms): 10 s on 4 vCPUs (Intel Xeon).", "Our DFT code, r²SCAN+rVV10 single point (12 atoms, 25 k-points, spin-polarised): 9 s on 16 vCPUs (Intel Xeon).", "Our DFT code, r²SCAN+rVV10 single point (12 atoms, 15 k-points): 7 s on 4 vCPUs (Intel Xeon).", "Our DFT code, r²SCAN+rVV10 relaxation, 2 runs (12 atoms): 14 s (80 k-points, 2 steps) and 18 s (25 k-points, 7 steps) on 16 vCPUs (Intel Xeon).", "Our DFT code, r²SCAN+rVV10 single point with band energies, 2 runs (12 atoms, 25 k-points): 14 s (bands at 54 k-points) and 21 s (bands at 58 k-points) on 16 vCPUs (Intel Xeon).", "Our DFT code, r²SCAN+rVV10+SOC single point with band energies, 2 runs (12 atoms, 15 k-points): 13 s (bands at 11 k-points) and 18 s (with a search for the band edges over many further k-points) on 16 vCPUs (Intel Xeon).", "Together these used 30 vCPU-minutes."]}}